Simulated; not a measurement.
{"material": "amorphous Si₂₂Te₇₈ oxide", "family": "optical oxide films and glasses", "design": {"base": "Te", "second": "Si", "second_percent": 22, "third": null, "third_percent": 0, "fourth": null, "fourth_percent": 0}, "nominal_atomic_percent": {"O": 66.67, "Si": 7.33, "Te": 26.0}, "method": "One cell of this glass, which learned potentials quenched from the melt and DFT then relaxed. One cell's values scatter about the glass's. Springs kept the hot anions from pairing. So fast a quench leaves more disorder than a real glass has, and the composition may really crystallise or unmix. VASP then calculated the cells in r²SCAN+rVV10 at one k-point, without spin. A cell counts as relaxed if no force is over 0.15 eV/Å. A learned potential proposes how the ions follow a strain or a field, and directions in which it slides are pinned. That can leave one cell's modulus a fifth too high. The moduli are Voigt's averages, an upper bound. Neighbours are counted within 1.32 times the cation's usual distance to its three nearest anions, and their means are over the cations. The mean bond length averages each kind of bond's median. The formation energy is from the elements' crystals and molecules, whose runs had their own cutoff and k-meshes, with no correction. The electrons' responses are plain r²SCAN's. The spectrum is of independent electrons on a finer mesh, with the empty bands raised by HSE06's shift. Tauc's line is fitted where α is 30,000 to 200,000 per cm, and no gap is given where it ends well below the cells' lowest transitions. The index is at 633 nm, from ε∞ in a finite field, with that spectrum's dispersion.", "check_against_measurements": {"summary": "Against measurements on dense films and bulk glasses of oxides and oxynitrides, this method's mean error, and its root-mean-square error in a change, were: density 1% low and 5% (45 cases); Young's modulus 18% low and 21% (29 cases); index 1% high and 3% (34 cases); dielectric constant κ 3% low and 37% (76 cases); Tauc gap 13% low and 23% (31 cases, and 1 with no value). Over amorphous materials of all sorts, they were 1% high and 2% for 50 bond lengths, and 1% high and 13% for 53 coordination numbers. No formation energy or thermal conductivity was compared.", "properties": {"density": {"bar": "met", "least_change_taken_as_resolved": "12%"}, "Young's modulus": {"bar": "missed, with an error in a change of 21% (23% among films), against a bar of 11% and 64% for predicting no change", "least_change_taken_as_resolved": "26%"}, "refractive index": {"bar": "missed, with an error in a change of 4.1% among films, against a bar of 3.5% and 19% for predicting no change", "least_change_taken_as_resolved": "7%"}, "dielectric constant κ": {"bar": "missed, with an error in a change of 37% (45% among films), against a bar of 15% and 90% for predicting no change", "least_change_taken_as_resolved": "57%"}, "Tauc gap": {"bar": "missed, with an error in a change of 23%, against a bar of 9% and 39% for predicting no change", "least_change_taken_as_resolved": "26%"}, "mean bond length": {"bar": "missed, with an error in a change of 2.7% among films, against a bar of 2% and 22% for predicting no change", "least_change_taken_as_resolved": "4%"}, "mean coordination number": {"bar": "missed, with an error in a change of 13% (15% among films), against a bar of 10% and 69% for predicting no change", "least_change_taken_as_resolved": "17%"}}}, "atoms_in_the_cell": {"O": 68, "Si": 8, "Te": 26}, "density_g_per_cm3": 5.082, "youngs_modulus_gpa": 56.396, "mean_coordination": 4.059, "mean_bond_length_angstrom": 1.889, "formation_energy_ev_per_atom": -1.501, "bulk_modulus_gpa": 40.442, "shear_modulus_gpa": 22.245, "failures": [], "structure_from_the_learned_potential": {"cubic_cell_side_angstrom": 11.385, "positions_angstrom": {"O": [[8.873, 5.83, 2.144], [10.038, 9.37, 7.623], [9.473, 4.997, 7.504], [10.443, 0.506, 8.54], [9.345, 0.568, 1.516], [4.715, 7.889, 2.114], [2.683, 8.208, 0.268], [1.344, 8.102, 4.15], [7.389, 8.328, 9.951], [3.346, 0.906, 2.221], [5.75, 2.878, 2.451], [2.644, 3.95, 7.563], [4.894, 1.147, 0.22], [4.743, 9.104, 10.799], [10.918, 7.41, 9.237], [9.248, 8.658, 0.698], [5.402, 0.52, 3.83], [4.159, 6.419, 4.573], [0.592, 1.899, 1.675], [0.997, 4.356, 0.368], [4.133, 5.963, 7.144], [6.276, 7.379, 8.057], [9.807, 3.381, 2.163], [3.78, 2.649, 9.702], [2.107, 10.639, 7.551], [3.396, 9.799, 3.791], [1.557, 1.049, 9.282], [0.444, 9.858, 9.505], [1.207, 1.493, 6.55], [7.489, 1.624, 0.011], [1.103, 10.675, 4.78], [7.09, 10.946, 9.386], [2.417, 6.495, 9.948], [6.576, 2.567, 5.831], [1.992, 6.018, 2.52], [4.882, 6.781, 10.092], [8.804, 1.065, 6.724], [3.095, 3.48, 1.919], [11.253, 5.926, 3.987], [9.194, 4.378, 4.881], [1.481, 9.851, 2.212], [5.905, 3.755, 10.739], [0.617, 4.92, 9.08], [6.637, 5.396, 6.025], [7.21, 5.474, 9.221], [6.054, 10.942, 6.817], [1.128, 8.343, 7.366], [7.13, 10.322, 0.587], [4.38, 0.116, 8.943], [2.625, 3.903, 4.815], [8.59, 8.031, 3.746], [10.402, 9.838, 3.017], [3.236, 8.638, 8.9], [11.144, 0.388, 11.071], [5.363, 3.578, 7.88], [8.26, 1.982, 3.802], [3.615, 0.39, 5.724], [10.706, 1.357, 4.674], [7.782, 10.452, 3.106], [2.669, 10.919, 11.381], [0.294, 4.557, 6.237], [6.494, 6.165, 3.181], [11.356, 7.54, 1.891], [3.714, 8.893, 6.392], [8.352, 3.222, 9.365], [9.083, 10.183, 5.307], [9.841, 5.028, 10.317], [7.02, 6.334, 0.0]], "Si": [[1.805, 9.622, 3.78], [11.306, 8.73, 8.428], [2.572, 9.091, 7.52], [8.974, 9.62, 3.801], [3.56, 7.773, 10.247], [0.261, 0.101, 9.549], [0.804, 6.937, 3.162], [6.496, 6.914, 9.74]], "Te": [[3.827, 9.573, 1.01], [5.95, 1.893, 10.172], [1.328, 4.054, 2.197], [7.5, 0.964, 5.253], [1.132, 1.262, 4.658], [2.83, 1.019, 7.697], [3.932, 4.399, 8.964], [10.27, 3.863, 8.834], [7.106, 3.94, 7.189], [10.396, 1.967, 0.662], [5.491, 6.984, 6.339], [8.335, 3.97, 3.154], [0.565, 6.174, 10.498], [8.351, 9.798, 10.581], [7.786, 4.518, 10.875], [5.603, 10.133, 8.495], [4.572, 6.135, 2.768], [10.299, 11.158, 6.66], [2.279, 5.183, 6.064], [4.732, 10.399, 5.077], [11.104, 9.345, 1.308], [10.283, 5.73, 5.735], [4.339, 2.19, 3.387], [7.699, 7.304, 2.078], [7.378, 0.523, 1.73], [2.923, 1.374, 0.372]]}}, "structure_relaxed_by_dft": {"cubic_cell_side_angstrom": 11.48, "positions_angstrom": {"O": [[8.922, 5.874, 2.203], [10.113, 9.458, 7.707], [9.598, 4.994, 7.558], [10.567, 0.516, 8.545], [9.409, 0.597, 1.508], [4.683, 7.943, 2.144], [2.668, 8.287, 0.236], [1.383, 8.187, 4.15], [7.41, 8.374, 10.093], [3.418, 0.92, 2.205], [5.781, 2.902, 2.534], [2.678, 3.988, 7.624], [4.928, 1.178, 0.183], [4.728, 9.174, 10.894], [11.059, 7.51, 9.336], [9.323, 8.746, 0.7], [5.414, 0.522, 3.893], [4.206, 6.512, 4.621], [0.572, 1.88, 1.676], [1.033, 4.423, 0.376], [4.168, 6.027, 7.208], [6.319, 7.413, 8.15], [9.869, 3.391, 2.193], [3.834, 2.671, 9.748], [2.136, 10.724, 7.635], [3.409, 9.941, 3.827], [1.585, 1.042, 9.346], [0.439, 9.972, 9.572], [1.249, 1.47, 6.587], [7.53, 1.588, 11.457], [1.092, 10.775, 4.772], [7.139, 10.985, 9.464], [2.436, 6.548, 10.026], [6.695, 2.552, 5.977], [1.978, 6.064, 2.536], [4.911, 6.848, 10.192], [8.88, 0.987, 6.775], [3.097, 3.497, 1.948], [11.364, 6.01, 4.057], [9.319, 4.403, 4.917], [1.487, 9.914, 2.206], [5.977, 3.747, 10.819], [0.591, 4.99, 9.17], [6.654, 5.419, 6.112], [7.243, 5.496, 9.295], [6.131, 11.012, 6.864], [1.129, 8.454, 7.423], [7.216, 10.411, 0.582], [4.437, 0.101, 8.964], [2.665, 3.975, 4.865], [8.626, 8.13, 3.732], [10.478, 9.909, 2.998], [3.255, 8.679, 8.955], [11.187, 0.431, 11.108], [5.403, 3.616, 7.93], [8.322, 2.016, 3.885], [3.654, 0.354, 5.81], [10.795, 1.361, 4.751], [7.876, 10.588, 3.11], [2.702, 11.04, 11.478], [0.329, 4.583, 6.267], [6.535, 6.299, 3.243], [11.433, 7.614, 1.928], [3.749, 8.996, 6.451], [8.426, 3.259, 9.449], [9.181, 10.233, 5.323], [9.87, 5.113, 10.371], [7.069, 6.337, 11.459]], "Si": [[1.819, 9.718, 3.784], [11.407, 8.832, 8.5], [2.596, 9.168, 7.579], [9.051, 9.719, 3.801], [3.585, 7.842, 10.321], [0.258, 0.122, 9.602], [0.805, 7.008, 3.194], [6.532, 6.945, 9.842]], "Te": [[3.801, 9.637, 0.995], [6.013, 1.909, 10.254], [1.355, 4.125, 2.196], [7.576, 0.979, 5.313], [1.118, 1.259, 4.706], [2.849, 0.998, 7.762], [3.969, 4.408, 9.016], [10.342, 3.913, 8.952], [7.158, 3.988, 7.286], [10.494, 1.973, 0.667], [5.544, 7.032, 6.435], [8.436, 3.982, 3.207], [0.599, 6.252, 10.567], [8.397, 9.841, 10.657], [7.853, 4.556, 10.953], [5.663, 10.223, 8.526], [4.623, 6.21, 2.83], [10.382, 11.214, 6.706], [2.309, 5.223, 6.132], [4.753, 10.484, 5.108], [11.184, 9.396, 1.309], [10.4, 5.733, 5.789], [4.37, 2.183, 3.427], [7.771, 7.346, 2.121], [7.46, 0.506, 1.709], [2.979, 1.389, 0.381]]}}, "run_times": ["melt and quench on the learned potential PET-MAD-S 1.6 (with VASP's single points, to correct its pressure), 6 runs (99 to 102 atoms): 3,096 to 5,848 s each on 4 vCPUs (AMD EPYC, Intel Xeon).", "r²SCAN+rVV10 relaxation in VASP, 6 runs (99 to 102 atoms): 457 to 1,050 s each on 16 vCPUs (AMD EPYC, Intel Xeon).", "r²SCAN response to a field in VASP, 4 runs (99 to 102 atoms): 812 to 2,603 s each on 16 vCPUs (AMD EPYC, Intel Xeon).", "r²SCAN response to a field in VASP (again, by damped steps, as the Born charges had missed their sum rule) (99 atoms): 2,524 s on 16 vCPUs (Intel Xeon).", "r²SCAN+rVV10 force constants in VASP, 4 runs (99 to 102 atoms): 335 to 624 s each on 16 vCPUs (AMD EPYC, Intel Xeon).", "r²SCAN+rVV10 elastic constants in VASP, 5 runs (99 to 102 atoms): 904 to 1,732 s each on 16 vCPUs (AMD EPYC, Intel Xeon).", "HSE06 levels in VASP, 4 runs (99 to 102 atoms): 130 to 209 s each on 16 vCPUs (AMD EPYC, Intel Xeon).", "r²SCAN optical spectrum in VASP, 4 runs (99 to 102 atoms): 353 to 874 s each on 16 vCPUs (AMD EPYC, Intel Xeon).", "r²SCAN+rVV10 elastic constants in VASP, with no result: 943 s on 16 vCPUs (AMD EPYC)."]}